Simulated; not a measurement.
{"formula": "RaGaSiH", "space_group": "P3m1", "property": "relaxed structure and formation energy", "method": {"name": "r²SCAN", "program": "dft", "known_error": "On compounds other than oxides and halides in our tests, it missed measured formation enthalpies by 0.06 eV per atom and volumes by 1.6% on average."}, "notes": ["A learned potential took the relaxation's first steps, and DFT finished it. No distortion of lower symmetry was looked for, except any that an order of spins or orbitals brings, so the crystal may be unstable against one.", "The values with spin–orbit coupling rest on a further run, with no atom moved. All the others leave it out.", "The hull is built from a list of measured and predicted phases of these elements, in the same method. Most of those were relaxed by a learned potential and then loosely by DFT, which in a few left the potential's cell as it was.", "The formation energy leaves out zero-point energy, which matters with so much hydrogen.", "The formation energy is relative to bcc Ra, α-Ga, diamond Si and H₂ molecules.", "Our list of phases has no other structure of this formula, so none was compared.", "Nearly all the compounds of Ra from which the hull is built are copies of like elements' compounds, so a missing competing phase is likelier than usual.", "Radium has no stable isotope, so this crystal is radioactive."], "structure": {"cell": {"a": 4.323, "c": 5.468}, "sites": [["Ra", "1a", 0, 0, 0], ["Ga", "1b", "1/3", "2/3", 0.4623], ["Si", "1c", "2/3", "1/3", 0.5436], ["H", "1b", "1/3", "2/3", 0.1472]], "relaxed_in": "r²SCAN", "before_relaxation": {"source": "a calculated one, made by putting other elements into a structure from the Materials Project or the Crystallography Open Database, with its cell estimated from like compounds, by learned potentials and a fit to DFT's volumes", "space_group": "P3m1", "cell": {"a": 4.322, "c": 5.616}, "sites": [["Ra", "1a", 0, 0, 0], ["Ga", "1b", "1/3", "2/3", 0.4682], ["Si", "1c", "2/3", "1/3", 0.5515], ["H", "1b", "1/3", "2/3", 0.1599]]}}, "values": {"formation_energy_eV_per_atom": -0.428, "energy_above_hull_meV_per_atom": 16, "cohesive_energy_eV_per_atom": 3.25, "band_gap_eV": 0.88, "gap_is_direct": false, "least_direct_gap_eV": 1.12, "density_g_per_cm3": 6.09, "volume_Å3_per_atom": 22.13, "magnetic_order": "none", "formation_energy_with_spin_orbit_eV_per_atom": -0.429, "band_gap_with_spin_orbit_eV": 0.82, "least_direct_gap_with_spin_orbit_eV": 1.09, "dimensions_of_bonding": 3, "is_polar": true, "nearest_neighbours_Å": {"Ga–H": 1.72, "Ga–Si": 2.54, "Ra–H": 2.62}, "neighbours": {"Ra": "3 H at 2.62 Å, 3 Si at 3.53 Å and 3 Ga at 3.55 Å [3 more Si at 3.88 Å]", "Ga": "1 H at 1.72 Å, 3 Si at 2.54 Å and 3 Ra at 3.55 Å", "Si": "3 Ga at 2.54 Å and 3 Ra at 3.53 Å [3 more Ra at 3.88 Å]", "H": "1 Ga at 1.72 Å and 3 Ra at 2.62 Å [HGaRa₃ tetrahedron]"}, "lowest_mixture_of_other_formulas": [{"formula": "RaGa2H2", "space_group": "P-3m1", "share_of_atoms": 0.625, "formation_energy_eV_per_atom": -0.486, "structure_is_by_analogy": true}, {"formula": "RaSi2", "space_group": "Pnma", "share_of_atoms": 0.375, "formation_energy_eV_per_atom": -0.373, "structure_is_by_analogy": true}], "energy_above_that_mixture_meV_per_atom": 16}, "notes_on_the_results": {"notes": ["Through its 3 H, Ra shares corners with 6 Ra (Ra–H–Ra 111°). That count leaves out Ga and Si.", "The relaxed crystal is itself among the listed phases, one built by analogy with a form of BaGaSiH.", "No moments survive from a start with parallel spins.", "The band gap is indirect, from A to M. The least direct gap lies at A.", "At its size, the gap in r²SCAN is typically 20 to 40% too narrow, by our tests, and can be under half the real one."]}, "run_times": {"relaxation_and_ground_state": ["r²SCAN single point, 3 runs (4 atoms): from 3 s (144 k-points) to 11 s (108 k-points, spin-polarised) on 4 vCPUs (AMD EPYC), summing to 20 s.", "r²SCAN relaxation (4 atoms, 240 k-points, 7 steps): 21 s on 4 vCPUs (AMD EPYC).", "r²SCAN single point with band energies, 2 runs (4 atoms, 288 k-points): 7 s (bands at 22 k-points) and 9 s (bands at 172 k-points) on 4 vCPUs (AMD EPYC).", "r²SCAN+SOC single point with band energies (4 atoms, 144 k-points, bands at 9 k-points): 12 s on 4 vCPUs (AMD EPYC).", "Together these used 4.6 vCPU-minutes."]}}